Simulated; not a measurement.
{"formula": "Zr4Al11Ge", "space_group": "Pmmm", "property": "optical response and colour of a metal", "method": {"name": "r²SCAN", "program": "dft", "known_error": "In our tests on 21 metals, its reflectance near 633 nm missed the measured one by 4 percentage points in the median, but by 19 to 28 in copper, TiN and AuAl₂, and in an earlier test by 38 in VN."}, "notes": ["The spectrum is that of independent particles, without local fields or spin–orbit coupling. The free electrons' damping isn't calculated, but taken as 0.1 eV. The transitions between bands are smeared by 0.1 eV, and their lifetimes, which would smooth peaks and dips, are left out.", "A reflectance is a flat surface's at normal incidence, and the colour is that of its mirror reflection in daylight. They and ε are means over polarisations. The film is free-standing and has that mean ε, and the sunlight is AM1.5G. The sphere is far smaller than the wavelength, and a value for a range is a mean over photon energy.", "The lowest plasmon is taken as the first energy at which ε₁ rises through zero with an ε₂ under 2, or under 5 if that zero is sharp. The strongest peak of energy loss can lie far higher. Over 8 eV ε₁ often grazes zero, so the plasmon can be many eV wide, and another zero could have counted. Its energy hasn't been tested against measurement."], "values": {"unscreened_plasma_energy_of_free_electrons_eV": 4.27, "least_unscreened_plasma_energy_over_polarisations_eV": 3.16, "polarisation_of_plasmon_and_onset": "along a", "lowest_plasmon_eV": 16.57, "interband_onset_eV": null, "reflectance_percent": {"450 nm": 54, "550 nm": 58, "633 nm": 58, "650 nm": 57}, "permittivity_at_633_nm": {"ε1": 7.3, "ε2": 32}, "interband_ε2": {"0.5 eV": 30, "0.75 eV": 23, "1 eV": 28, "1.25 eV": 26, "1.5 eV": 27, "2 eV": 31, "3 eV": 20, "5 eV": 13}, "colour_CIELAB": {"L*": 81, "a*": -1, "b*": 3, "C*": 3}, "sunlight_absorbed_by_an_opaque_piece_percent": 42, "daylight_through_a_10_nm_film_percent": 15, "width_of_hyperbolic_range_eV": 0.0, "absorption_of_a_small_sphere_in_water_um2_per_um3": {"400 to 700 nm": 11, "700 to 1350 nm": 4.4}, "mean_interband_ε2_from_800_to_2500_nm": 26}, "structure": {"cell": {"a": 3.976, "b": 4.016, "c": 17.219}, "sites": [["Zr", "2q", 0, 0, 0.1198], ["Zr", "2t", 0.5, 0.5, 0.3831], ["Al", "1b", 0.5, 0, 0], ["Al", "1d", 0.5, 0, 0.5], ["Al", "1e", 0, 0.5, 0], ["Al", "2q", 0, 0, 0.3664], ["Al", "2r", 0, 0.5, 0.2488], ["Al", "2s", 0.5, 0, 0.2488], ["Al", "2t", 0.5, 0.5, 0.1238], ["Ge", "1g", 0, 0.5, 0.5]], "relaxed_in": "r²SCAN", "starting_structure": "a calculated one, made by putting other elements into a structure from the Materials Project or the Crystallography Open Database and relaxing it with the learned potential PET-OMat"}, "ground_state": {"method": "r²SCAN", "program": "dft", "energy_above_hull_meV_per_atom": 22, "magnetic_order": "none"}, "notes_on_the_results": {"notes": ["The free electrons' plasma energy is 4.27 eV (4.8 along a, 4.7 along b and 3.2 along c). The plasmon is given for light polarised along a, where the crystal conducts best. That polarisation's ε₁ first rises through zero at 0.95 eV, but with an ε₂ of 20 that is too damped to count as a plasmon. The lowest zero that is sharp, or has little loss, is the plasmon at 16.57 eV.", "Up to 8 eV, the mean ε₂ of the transitions between bands has a local peak of 31 at 2.0 eV. For light polarised along a, the ε₂ of the transitions between bands is already over 1 at 0.3 eV, the lowest energy that is looked at, so no onset is given. A clear window, in which it stays under 1 just above the plasmon, is looked for only where the plasmon lies under 5 eV.", "At 633 nm, depending on the polarisation, it reflects 58% along a, 53% along b and 62% along c, a contrast of 9 points.", "The absorption of a small sphere of it in water has no strong, clear peak between 0.5 and 5 eV, but rises to 40 μm² per μm³ by 5 eV. The sphere's plasmon needs ε₁ near −3.5 and a small ε₂.", "From 2.04 eV to 3.29 eV, ε₁ is negative for one polarisation and positive for another, and that is the widest of several such stretches. But to count as hyperbolic it has to be larger in size than ε₂ in both, and no such range is 0.05 eV wide. Within that stretch it comes nearest at 2.31 eV, where ε is 0.60 + 24i along a, 5.1 + 25i along b and −5.9 + 29i along c."]}, "run_times": {"this_property": ["r²SCAN single point with independent-particle optics (16 atoms, 216 k-points, 108-point k-mesh for the optics, 151 bands, k·p interpolation between the k-points): 3.0 min on 4 vCPUs (AMD EPYC)."]}}